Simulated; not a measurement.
{"formula": "NaSrZn2F8", "space_group": "I-4", "property": "band gap", "method": {"name": "HSE06, without phonons or spin–orbit coupling", "program": "dft", "known_error": "In our tests HSE06 and r²SCAN disagreed on which magnets are half-metals, as on Co₂MnSi and Co₂FeSi, and we have no test of one spin's gap against measurement."}, "notes": ["HSE06 exaggerates a metal's splitting of the spins, and can make a half-metal of one that really has no such gap, or no moments.", "The calculation keeps the crystal's symmetry, so it could miss a gap that needs orbitals or charges to order, or atoms to pair.", "The remaining notes are on the crystal's structure and ground state.", "Without a U, r²SCAN can turn an insulating oxide or halide with moments into a metal.", "r²SCAN can give a metal moments that are too large, or that the real one lacks, and can choose the wrong order."], "values": {"band_gap_eV": 0.0, "gap_of_one_spin_eV": 7.99, "sizes_of_the_largest_moments_within_atomic_spheres_μB": {"Zn": 0.15, "F": 0.12}}, "structure": {"cell": {"a": 5.433, "c": 11.035}, "sites": [["Na", "2a", 0, 0, 0], ["Sr", "2c", 0, 0.5, 0.25], ["Zn", "2b", 0, 0, 0.5], ["Zn", "2d", 0, 0.5, 0.75], ["F", "8g", 0.1666, 0.2477, 0.8317], ["F", "8g", 0.1762, 0.7505, 0.421]], "relaxed_in": "r²SCAN", "starting_structure": "a calculated one from the Alexandria database"}, "ground_state": {"method": "r²SCAN", "program": "dft", "energy_above_hull_meV_per_atom": 74, "band_gap_eV": 0.0, "magnetic_order": "ferromagnetic", "kind_of_order_is_decided_in_this_method": false}, "notes_on_the_results": {"notes": ["It is a half-metal in HSE06: the majority spin has a gap of 7.99 eV, with the Fermi level about 0.8 eV above the gap's lower edge.", "In r²SCAN it is a half-metal too.", "The remaining notes are on the crystal's structure and ground state.", "The ground state's Fermi level lies about 0.2 eV below a gap of about 5.9 eV, with 1 hole between them for every 12 atoms."]}, "run_times": {"this_property": ["HSE06 single point with band energies (12 atoms, 5×5×5 k-mesh, bands at 7 k-points, spin-polarised): 76 s on 16 vCPUs (Intel Xeon)."]}}